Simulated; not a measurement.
{"formula": "RhIn", "space_group": "Pm-3m", "property": "surface energy and work function", "of": {"face": "(1 1 0)", "termination": "RhIn, with RhIn at 2.27 Å beneath it as cut"}, "method": {"name": "r²SCAN on a slab", "program": "dft", "known_error": "In our r²SCAN tests, work functions were 0.2 eV too low on average and up to 0.7 (37 faces of 16 crystals), and five elements' mean surface energies within 21% of measurement; compounds' are untested."}, "notes": ["The surface stress is rough: in our test on one face of a metal, it went from 0.8 to 1.9 N/m with the mesh and the thickness.", "The cut breaks 27.5 Rh–In (2.77 Å), 13.8 In–In (3.20 Å) and 13.8 Rh–Rh (3.20 Å) bonds per nm², for the two new faces together.", "The slab is bare and stoichiometric. A learned potential (PET-OMat) chose its cut and starting positions, from which r²SCAN relaxed it. A reconstruction may have been missed, and no other thickness was tried."], "values": {"surface_energy_J_per_m2": 1.18, "work_function_eV": 4.68, "tensile_surface_stress_averaged_over_directions_N_per_m": 3.8, "outer_atoms_move_out_from_slab_middle_A": {"Rh": -0.16, "In": 0.18}}, "structure": {"cell": {"a": 3.204}, "sites": [["Rh", "1a", 0, 0, 0], ["In", "1b", 0.5, 0.5, 0.5]], "relaxed_in": "r²SCAN", "starting_structure": "a measured one from the Crystallography Open Database", "slab": {"atoms": 14, "thickness_A": 15.9, "surface_cell": {"a": 3.2, "b": 4.53, "gamma": 90.0}}}, "ground_state": {"method": "r²SCAN", "program": "dft", "energy_above_hull_meV_per_atom": 0, "magnetic_order": "none"}, "run_times": {"this_property": ["The learned potential PET-OMat, screening and relaxations of candidate slabs, 3 runs (at most 112 atoms): from 19 s (1 face) to 46 s (7 faces) on 16 vCPUs (AMD EPYC), summing to 89 s.", "r²SCAN relaxation in a fixed cell, 5 runs (cell with vacuum): from 34 s (14 atoms, 96 k-points, 3 steps) to 3.6 min (32 atoms, 40 k-points, 4 steps) on 16 vCPUs, summing to 9.0 min.", "r²SCAN single point, 4 runs (cell with vacuum): from 16 s (14 atoms, 204 k-points) to 62 s (32 atoms, 84 k-points) on 16 vCPUs (AMD EPYC), summing to 2.3 min.", "r²SCAN single point, 5 runs: from 9 s (2 atoms, 5,184 k-points) to 65 s (16 atoms, 144 k-points, cell with vacuum) on 4 vCPUs, summing to 2.7 min.", "Together these used 3.6 vCPU-hours.", "These runs were for 5 cuts of its faces together."]}}